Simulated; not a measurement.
{"formula": "BiSCl", "space_group": "Pnma", "property": "electric field gradients and quadrupole couplings", "method": {"name": "r²SCAN+rVV10", "program": "dft", "known_error": "In our tests on 74 crystals, 83 quadrupole couplings of various elements lay typically 10% from the measured ones, and within 25% four times in five, though small ones can be far off."}, "notes": ["The gradients are for atoms at rest. Vzz is the tensor's principal value of largest size. A coupling is the size of eQVzz/h, for the isotope's tabulated quadrupole moment Q (Stone, IAEA, INDC(NDS)-0833, 2021, and for Bi arXiv:2503.19488). The gradients are calculated with harder PAW data than usual, which can change the gradients at elements other than Bi by about a tenth.", "Spin–orbit coupling is left out, which can move the gradients at and beside Bi. In our tests it moved some heavy elements' by next to nothing, and Bi's in Bi₂Se₃ by over half.", "The remaining notes are on the crystal's structure and ground state.", "Without spin–orbit coupling, the gap in r²SCAN+rVV10 of a compound of Pb, Bi or Po can be far wider than the real one, as it is in PbTe and Bi₂Te₃.", "With spin–orbit coupling a gap in r²SCAN+rVV10 is usually too narrow, so it needn't be nearer the real one than the gap without."], "values": {"sites": {"Bi": {"Vzz_1e21_V_per_m2": -36.1, "asymmetry": 0.35, "Vzz_axis": "at 22° to its shortest bond (to S)", "isotope": "209Bi", "quadrupole_coupling_size_MHz": 369, "highest_NQR_line_MHz": 60.8}, "S": {"Vzz_1e21_V_per_m2": -4.25, "asymmetry": 0.73, "isotope": "33S", "quadrupole_coupling_size_MHz": 7.13, "highest_NQR_line_MHz": 3.87}, "Cl": {"Vzz_1e21_V_per_m2": -8.31, "asymmetry": 0.24, "isotope": "35Cl", "quadrupole_coupling_size_MHz": 16.4, "highest_NQR_line_MHz": 8.28}}}, "structure": {"cell": {"a": 7.815, "b": 3.99, "c": 9.898}, "sites": [["Bi", "4c", 0.1394, 0.25, 0.1342], ["S", "4c", 0.3225, 0.25, 0.451], ["Cl", "4c", 0.0175, 0.25, 0.6909]], "relaxed_in": "r²SCAN+rVV10", "starting_structure": "a measured one from the Crystallography Open Database"}, "ground_state": {"method": "r²SCAN+rVV10", "program": "dft", "energy_above_hull_meV_per_atom": 0, "magnetic_order": "none"}, "notes_on_the_results": {"notes": ["By Löwdin's projections, Bi's p orbital along the axis of Vzz holds 0.77 electrons, and the two across it 0.65 each on average. These counts move charge from anions to cations, so they compare only between sites with like neighbours, and to about 0.03 electron. In our tests an imbalance of under 0.2 electron followed the gradient poorly."]}, "run_times": {"this_property": ["r²SCAN+rVV10 single point with electric field gradients (12 atoms, 126 k-points, 800 eV cutoff): 63 s on 4 vCPUs (AMD EPYC).", "r²SCAN+rVV10 single point (12 atoms, 126 k-points): 29 s on 4 vCPUs (AMD EPYC).", "Together these used 6.1 vCPU-minutes."]}}